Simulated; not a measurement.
{"formula": "GaZrF5", "space_group": "C2/c", "property": "band gap", "method": {"name": "HSE06, without phonons or spin–orbit coupling, but for the values that name the coupling", "program": "dft"}, "notes": ["Coordinates of k are in the reciprocal axes of the conventional cell."], "caution": "The crystal's structure or ground state is in some doubt; see the notes after the results.", "values": {"band_gap_eV": 4.56, "gap_type": "direct", "valence_top_at": "zone-boundary point k = (1, 0, 0)", "conduction_bottom_at": "zone-boundary point k = (1, 0, 0)", "least_direct_gap_eV": 4.56, "band_gap_with_spin_orbit_eV": 4.55}, "structure": {"cell": {"a": 8.277, "b": 7.658, "c": 7.95, "beta": 101.95}, "sites": [["Ga", "4e", 0, 0.4655, 0.25], ["Zr", "4a", 0, 0, 0], ["F", "4e", 0, 0.9156, 0.25], ["F", "8f", 0.0653, 0.2366, 0.1003], ["F", "8f", 0.2352, 0.0639, 0.5316]], "relaxed_in": "r²SCAN", "starting_structure": "a calculated one from the Alexandria database"}, "ground_state": {"method": "r²SCAN", "program": "dft", "energy_above_hull_meV_per_atom": 160, "band_gap_eV": 3.77, "magnetic_order": "none"}, "notes_on_the_results": {"notes": ["The gap with spin–orbit coupling is HSE06's, less the 0.01 eV that the coupling takes from the gap in r²SCAN on this structure.", "The remaining notes are on the crystal's structure and ground state.", "The crystal's relaxation moved far from the starting structure.", "Another structure of this formula, one built by analogy with a form of TlZrF₅, in space group P2_1/c, lies 70 meV per atom below the crystal."], "on_the_method": {"known_error": "In our tests on ten ionic halides to which it gave 4 to 6 eV, HSE06 was 1.1 to 2.6 eV narrower than the measured band gap."}}, "run_times": {"this_property": ["HSE06 single point with band energies (14 atoms, 30 k-points, bands at 5 k-points): 20 s on 16 vCPUs (AMD EPYC).", "r²SCAN+SOC single point with band energies (14 atoms, 45 k-points, with a search for the band edges over many further k-points): 16 s on 16 vCPUs (AMD EPYC).", "Together these used 9.6 vCPU-minutes.", "Of these, the runs added for a study of the band edges with spin–orbit coupling (methods run: r²SCAN+SOC) used 4.3 vCPU-minutes.", "A calculation may also rest on runs that weren't added for it."]}}